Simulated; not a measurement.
{"formula": "Zn2CoF6", "space_group": "C2/c", "property": "refractive index and optical absorption", "method": {"name": "r²SCAN+U by independent particles, moved to HSE06's gap, without excitons, local fields, phonons or spin–orbit coupling", "program": "dft", "known_error": "We have no test on magnets, and in our tests on 54 other crystals with direct gaps over 1.2 eV, it missed the refractive index measured below the gap by 3% on average."}, "notes": ["In a magnet one shift for all transitions is crude, and those within an ion's own shell, which colour many such crystals, are missing.", "The onsets share the error of HSE06's gap. In our tests on 44 magnetic insulators of 3d metals, HSE06 missed the measured gap, mostly an edge of absorption, by 0.7 eV on average, and was usually too wide.", "The remaining notes are on the crystal's structure and ground state.", "In our tests on five chlorides and bromides, the gap in r²SCAN with a U was up to 1.5 eV too narrow. We have tested no fluoride, whose gap may be several eV too narrow.", "r²SCAN+U can choose the wrong magnetic order, or give one to a crystal that really has none."], "caution": "Some of these results are doubtful; see the notes after them.", "values": {"refractive_index_at_long_wavelengths": 1.54, "electronic_permittivity": 2.38, "refractive_index_at_589_nm": 1.55, "birefringence_at_long_wavelengths": 0.003, "birefringence_at_589_nm": 0.003, "abbe_number": 66, "onset_of_direct_absorption_at_1_per_μm_eV": 5.28, "onset_above_band_gap_eV": 0.77, "onset_of_direct_absorption_at_10_per_μm_eV": 6.94, "direct_absorption_at_589_nm_per_μm": 0, "efficiency_of_an_ideal_solar_cell_0.5_μm_thick_by_direct_absorption_percent": 0.0}, "structure": {"cell": {"a": 8.639, "b": 9.954, "c": 5.022, "beta": 106.59}, "sites": [["Zn", "8f", 0.1704, 0.0968, -0.0009], ["Co", "4e", 0, 0.4004, 0.25], ["F", "8f", 0.0989, 0.0884, 0.5885], ["F", "8f", 0.1378, 0.2813, 0.1016], ["F", "8f", 0.1478, 0.4521, 0.6359]], "relaxed_in": "r²SCAN+U (U = 2.3 eV on Co)", "starting_structure": "a calculated one from the Alexandria database"}, "ground_state": {"method": "r²SCAN+U", "program": "dft", "energy_above_hull_meV_per_atom": 84, "magnetic_order": "antiferromagnetic", "kind_of_order_is_decided_in_this_method": false}, "notes_on_the_results": {"notes": ["Every transition is moved up by 0.96 eV, which makes the least direct gap 4.51 eV, as in HSE06. That is also its band gap.", "The transition across r²SCAN+U's least direct gap is forbidden or nearly so: its Kane energy 2|p|²/m is under 0.01 eV. The first transition at that point whose mean Kane energy is 1 eV or more lies 1.95 eV higher.", "Direct absorption that is under 1 per μm, but can still matter in a thick piece, begins at the least direct gap of 4.51 eV.", "Some polarisation reaches 1 per μm at 5.16 eV, but from 5.38 to 5.81 eV none does, and only at 5.92 eV do they all. The first polarisation lies at 8° from c and the last perpendicular to the bc plane, 79° apart. In between, the strongest absorption falls back to 0.21 per μm, at 5.42 eV.", "Up to 12 eV, the mean ε₂, smoothed by 0.1 eV, has peaks of 1.1 at 8.1 eV and 1.3 at 9.3 eV.", "A weaker band lies below the main absorption, and the onset at 1 per μm may be either's.", "The remaining notes are on the crystal's structure and ground state.", "The magnetic order is undecided, since the lowest states are too close to rank with confidence.", "The gap depends on the order: in r²SCAN+U and on the same k-points, another state, with a net moment of 3.0 μB per formula unit, has a gap that is 0.08 eV narrower."]}, "run_times": {"this_property": ["HSE06 single point with band energies (36 atoms, 12 k-points, bands at 6 k-points, spin-polarised): 70 s on 16 vCPUs (AMD EPYC).", "r²SCAN+U single point with independent-particle optics (36 atoms, 96 k-points, 48-point k-mesh for the optics, 281 bands, k·p interpolation between the k-points, spin-polarised): 2.6 min on 16 vCPUs (AMD EPYC).", "r²SCAN+U single point with independent-particle optics (36 atoms, 96 k-points, 1 k-point for the optics, 78 empty bands, spin-polarised): 1.9 min on 16 vCPUs (AMD EPYC).", "Together these used 91 vCPU-minutes."]}}